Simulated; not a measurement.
{"formula": "Na4AgBr5", "space_group": "R-3m", "property": "orbital make-up of the electronic states", "method": {"name": "r²SCAN+rVV10, with Löwdin's projections of the states", "program": "our DFT code", "known_error": "In our tests on 61 crystals, our DFT code and VASP agreed within 0.05 eV on a centre and 1 point on a share nine times in ten, but another choice of orbitals often changes a share by 10 to 60% of itself, and typically moves a centre by 0.1 eV, or by 0.3 for an early metal's d and 0.7 for a metal's p."}, "notes": ["Our DFT code projects the states on free atoms' orbitals, made orthogonal by Löwdin's method, and our own script averages over energy, so counts and shares are approximate.", "A shell's centre is the mean energy of the middle 80% of its filled states, over all its element's atoms, and its marks are the means around their 10% and 90% points. Its count includes its share of the bonds, so a formally empty shell has one too.", "Energies are from the valence-band top, and states are counted down to −12 eV, or −17 for Br 4p. A shell may have gaps between its marks, so its centre is a mean and needn't be a level. Weight in a distant band can pull a mark far out, and the centre too.", "The shares of the highest filled and the lowest empty state are means over any states that are degenerate with them. Those within 0.3 eV can differ, since a flatter band nearby can outweigh that state.", "These states are calculated without spin–orbit coupling, which would split Br 4p.", "The remaining notes are on the crystal's structure and ground state.", "r²SCAN+rVV10 puts Cu's and Ag's filled d levels too high, so such a compound's gap is typically 1 to 2 eV too narrow, and can close."], "caution": "Some of these results are doubtful; see the notes after them.", "values": {"filled_shells": {"Ag 4d": {"electrons_per_atom": 9.9, "centre_eV": -1.82, "lower_mark_eV": -3.1, "upper_mark_eV": -0.3}, "Br 4p": {"electrons_per_atom": 5.7, "centre_eV": -2.03, "lower_mark_eV": -3.2, "upper_mark_eV": -0.9}}, "shares_within_0.3_eV_of_the_valence_band_top_percent": {"Br 4p": 56, "Ag 4d": 42, "the rest": 2}, "shares_within_0.3_eV_of_the_conduction_band_bottom_percent": {"Br 4p": 9, "the rest": 91}, "shares_of_the_highest_filled_state_percent": {"Br 4p": 61, "Ag 4d": 39, "the rest": 1}, "shares_of_the_lowest_empty_state_percent": {"Br 4p": 5, "the rest": 94}}, "structure": {"cell": {"a": 4.157, "c": 50.525}, "sites": [["Na", "6c", 0, 0, 0.2004], ["Na", "6c", 0, 0, 0.3987], ["Ag", "3a", 0, 0, 0], ["Br", "3b", 0, 0, 0.5], ["Br", "6c", 0, 0, 0.0991], ["Br", "6c", 0, 0, 0.3016]], "relaxed_in": "r²SCAN+rVV10", "starting_structure": "a calculated one from the Alexandria database"}, "ground_state": {"method": "r²SCAN+rVV10", "program": "our DFT code", "energy_above_hull_meV_per_atom": 6, "magnetic_order": "none"}, "notes_on_the_results": {"notes": ["The rest of the states lies in shells that aren't named, such as most elements' outer s, or in no orbital, as between the atoms. At the conduction-band bottom it is so large that the named shells are a poor description. Most metals' empty p shells aren't projected on, so their neighbours' counts and shares take in part of that weight."]}, "run_times": {"this_property": ["Our DFT code, r²SCAN+rVV10 single point with density of states (10 atoms, 7×7×7 k-mesh, 16×16×16 k-mesh for the density of states): 78 s on 16 vCPUs (Intel Xeon)."]}}